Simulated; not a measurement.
{"formula": "CdSiAsP", "space_group": "Cc", "property": "band gap", "method": {"name": "HSE06, without phonons or spin–orbit coupling, but for the values that name the coupling", "program": "dft", "known_error": "In our tests on 150 semiconductors to which it gave 1 to 4 eV, HSE06 missed the measured gap by 0.3 eV on average, and was up to about 1 eV too narrow in ionic ones."}, "values": {"band_gap_eV": 1.82, "gap_type": "direct", "valence_top_at": "Γ", "conduction_bottom_at": "Γ", "least_direct_gap_eV": 1.82, "band_gap_with_spin_orbit_eV": 1.8}, "structure": {"cell": {"a": 8.217, "b": 8.213, "c": 6.694, "beta": 127.05}, "sites": [["Cd", "4a", 0, 0.1332, 0], ["Si", "4a", 0.0128, 0.38, 0.5], ["As", "4a", 0.1545, 0.1443, 0.7493], ["P", "4a", 0.1121, 0.3991, 0.251]], "relaxed_in": "r²SCAN", "starting_structure": "a calculated one from the Open Quantum Materials Database"}, "ground_state": {"method": "r²SCAN", "program": "dft", "energy_above_hull_meV_per_atom": 3, "band_gap_eV": 1.46, "magnetic_order": "none"}, "notes_on_the_results": {"notes": ["The gap with spin–orbit coupling is HSE06's, less the 0.02 eV that the coupling takes from the gap in r²SCAN on this structure."]}, "run_times": {"this_property": ["HSE06 single point with band energies (8 atoms, 80 k-points, bands at 4 k-points): 30 s on 16 vCPUs (AMD EPYC).", "r²SCAN+SOC single point with band energies (8 atoms, 60 k-points, with a search for the band edges over many further k-points): 28 s on 16 vCPUs (AMD EPYC).", "Together these used 15 vCPU-minutes.", "Of these, the runs added for a study of the band edges with spin–orbit coupling (methods run: r²SCAN+SOC) used 7.5 vCPU-minutes.", "A calculation may also rest on runs that weren't added for it."]}}